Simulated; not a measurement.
{"formula": "LiSr2Pt4Ge3", "space_group": "P-4m2", "property": "plasma frequency and Fermi velocity", "method": {"name": "r²SCAN", "program": "The DFT code and BoltzTraP2 26.3.1", "known_error": "In our tests on 28 metals, its plasma frequencies missed the measured ones by 13% in the median and were mostly too high, most of all in the magnets Fe and FeSn, at 1.7 and 2.6 times the measured."}, "notes": ["BoltzTraP2 interpolated the bands from 276 irreducible k-points. The sums over the Fermi surface are at 300 K, without spin–orbit coupling. The plasma frequency is Drude's, unscreened. All electrons are taken to have one mean free path λ, which isn't calculated. Correlations that make electrons heavier are left out."], "values": {"plasma_frequency_eV": 4.23, "rms_fermi_velocity_1e5_m_per_s": 5.38, "resistivity_times_mean_free_path_1e-16_ohm_m2": 15.3, "lowest_plasma_frequency_eV": 3.38, "highest_plasma_frequency_eV": 4.6, "resistivity_times_mean_free_path_along_best_axis_1e-16_ohm_m2": 12.5, "resistivity_times_mean_free_path_along_worst_axis_1e-16_ohm_m2": 27.4}, "structure": {"cell": {"a": 4.322, "c": 10.372}, "sites": [["Li", "1a", 0, 0, 0], ["Sr", "2g", 0, 0.5, 0.2459], ["Pt", "1c", 0.5, 0.5, 0.5], ["Pt", "1d", 0, 0, 0.5], ["Pt", "2g", 0, 0.5, 0.8687], ["Ge", "1b", 0.5, 0.5, 0], ["Ge", "2g", 0, 0.5, 0.6275]], "relaxed_in": "r²SCAN", "starting_structure": "a calculated one from the Alexandria database"}, "ground_state": {"method": "r²SCAN", "program": "dft", "energy_above_hull_meV_per_atom": 0, "magnetic_order": "none"}, "notes_on_the_results": {"notes": ["The plasma frequency is 4.60 eV in the ab plane and 3.38 along c, with a root mean square of 4.23. On their own k-mesh, these sums have 0.46 states per eV and atom at the Fermi level.", "The resistivity times λ is 12.5 × 10⁻¹⁶ Ω m² in the ab plane and 27.4 along c, with a harmonic mean of 15.3."]}, "run_times": {"this_property": ["r²SCAN single point with band energies (10 atoms, 256 k-points, bands at 50 k-points): 37 s on 4 vCPUs (Intel Xeon).", "r²SCAN single point with band energies, 4 runs (10 atoms, 256 k-points): from 12 s (bands at 276 k-points) to 50 s (bands at 320 k-points) on 16 vCPUs, summing to 1.9 min.", "BoltzTraP2, band interpolation and Boltzmann transport, 3 runs (10 atoms): from 4 s (8 bands, 115 irreducible k-points) to 7 s (8 bands, 276 irreducible k-points) on 4 vCPUs (AMD EPYC), summing to 16 s.", "Together these used 34 vCPU-minutes."]}}